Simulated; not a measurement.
{"formula": "K4Ac3BiO8", "space_group": "R-3m", "property": "Bader charges", "method": {"name": "r²SCAN, with Bader's analysis of the density", "program": "our DFT code", "known_error": "In our tests on over 100 crystals, our DFT code's and VASP's mean charges of an element differed by 0.01 e in the median, and by about 0.3 e at most, in perchlorates, where our DFT code's match a calculation with all the electrons."}, "notes": ["Sites are numbered by element in the order of the structure's list, and are given only where an element's atoms differ by 0.05 e or more.", "A Bader charge is not an oxidation state: in a salt it's usually smaller, and in an alloy it also counts how the atoms share the space.", "Our own script averages the atoms' charges, and gives any maximum of the density on a bond between two like atoms of a non-metal or metalloid to those atoms.", "The values leave out spin–orbit coupling.", "The remaining notes are on the crystal's structure and ground state.", "With spin–orbit coupling a gap in r²SCAN is usually too narrow, so it needn't be nearer the real one than the gap without."], "structure": {"cell": {"a": 7.564, "c": 18.799}, "sites": [["K", "3a", 0, 0, 0], ["K", "9e", 0.5, 0, 0], ["Bi", "3b", 0, 0, 0.5], ["Ac", "9d", 0.5, 0, 0.5], ["O", "6c", 0, 0, 0.2328], ["O", "18h", 0.1631, 0.8369, 0.5667]], "relaxed_in": "r²SCAN", "starting_structure": "a calculated one from the Alexandria database"}, "values": {"mean_charges_e": {"K": 0.81, "Bi": 1.73, "Ac": 2.16, "O": -1.43}, "charges_of_unlike_sites_e": {"O1": -1.48, "O2": -1.42}, "mean_basin_volumes_Å3": {"K": 20.3, "Bi": 20.3, "Ac": 22.5, "O": 17.7}}, "ground_state": {"method": "r²SCAN", "program": "our DFT code", "energy_above_hull_meV_per_atom": 53, "magnetic_order": "none"}, "notes_on_the_results": {"notes": ["The remaining notes are on the crystal's structure and ground state.", "Without spin–orbit coupling, a wide gap in r²SCAN of an oxide of Bi is typically within about 10% of the measured edge of absorption."]}, "run_times": {"this_property": ["Our DFT code, r²SCAN single point with Bader charges (16 atoms, 5×5×5 k-mesh): 35 s on 4 vCPUs (Intel Xeon)."]}}